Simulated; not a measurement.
{"formula": "MnFe3", "space_group": "I4/mmm", "property": "orbital make-up of the electronic states", "method": {"name": "r²SCAN, with Löwdin's projections of the states", "program": "our DFT code", "known_error": "In our tests on 61 crystals, our DFT code and VASP agreed within 0.05 eV on a centre and 1 point on a share nine times in ten, but another choice of orbitals often changes a share by 10 to 60% of itself, and typically moves a centre by 0.1 eV, or by 0.3 for an early metal's d and 0.7 for a metal's p."}, "notes": ["Our DFT code projects the states on free atoms' orbitals, made orthogonal by Löwdin's method, and our own script averages over energy, so counts and shares are approximate.", "A shell's centre is the mean energy of the middle 80% of its filled states, over all its element's atoms, and its marks are the means around their 10% and 90% points. Its count includes its share of the bonds, so a formally empty shell has one too.", "Energies are from the Fermi level, and states are counted down to −12 eV. A shell may have gaps between its marks, so its centre is a mean and needn't be a level. Weight in a distant band can pull a mark far out, and the centre too.", "Densities of states are of both spins, and are converged to about 5%, except beside narrow peaks and in dips. Those at the Fermi level are averaged over about 0.1 eV, so beside a steep edge they take in its tail.", "The rest of the states lies in shells that aren't named, such as most elements' outer s, or in no orbital, as between the atoms. Most metals' empty p shells aren't projected on, so their neighbours' counts and shares take in part of that weight.", "The remaining notes are on the crystal's structure and ground state.", "r²SCAN puts the magnetic metals Cr, Fe and Co too low in energy beside many of their compounds, so one that has been made can seem unstable, most of all where that element is among its competing phases.", "r²SCAN can give a metal moments that are too large, or that the real one lacks, and can choose the wrong order."], "caution": "The crystal's structure or ground state is in some doubt; see the notes after the results.", "values": {"filled_shells": {"Mn 3d": {"electrons_per_atom": 5.7, "centre_eV": -2.94, "lower_mark_eV": -4.7, "upper_mark_eV": -1.0}, "Fe 3d": {"electrons_per_atom": 6.8, "centre_eV": -2.63, "lower_mark_eV": -4.6, "upper_mark_eV": -0.8}}, "states_at_the_fermi_level_per_eV_per_atom": 0.43, "mean_states_per_eV_per_atom_in_ranges_from_the_fermi_level": {"−1.5 to 0 eV": 1.18, "−0.3 to 0 eV": 0.5, "0 to 0.3 eV": 0.49, "0 to 1.5 eV": 0.93}, "shares_at_the_fermi_level_percent": {"Fe 3d": 66, "Mn 3d": 13, "the rest": 21}, "states_at_the_fermi_level_per_eV_per_atom_of_its_element": {"Mn 3d": 0.23, "Fe 3d": 0.37}}, "structure": {"cell": {"a": 3.817, "c": 6.741}, "sites": [["Mn", "2a", 0, 0, 0], ["Fe", "2b", 0, 0, 0.5], ["Fe", "4d", 0, 0.5, 0.25]], "relaxed_in": "r²SCAN", "starting_structure": "a calculated one from the Alexandria database"}, "ground_state": {"method": "r²SCAN", "program": "our DFT code", "energy_above_hull_meV_per_atom": 106, "magnetic_order": "ferrimagnetic"}, "notes_on_the_results": {"notes": ["Within 1.5 eV of the Fermi level the density of states, per eV and atom and averaged over about 0.1 eV, is highest (1.88) at the lower end of that range. Within 1.5 eV of the Fermi level it is lowest (0.41) at +0.05 eV.", "The remaining notes are on the crystal's structure and ground state.", "The crystal's relaxation moved far from the starting structure.", "The crystal's relaxation began in space group Pmmn with 8 atoms in the primitive cell, and ended within 0.03 Å of the higher symmetry of space group I4/mmm.", "In its magnetic order, a distortion shifts atoms by up to 0.03 Å, which is averaged out in the structure that is given."]}, "run_times": {"this_property": ["Our DFT code, r²SCAN single point with density of states (8 atoms, 486 k-points, 2,890-point k-mesh for the density of states, spin-polarised): 33 s on 16 vCPUs (AMD EPYC)."]}}